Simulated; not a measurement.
{"formula": "CaLa2Zn2", "space_group": "P4/mbm", "property": "electric field gradients and quadrupole couplings", "method": {"name": "r²SCAN", "program": "dft", "known_error": "In our tests on 74 crystals, none a known magnet or with a U, 83 quadrupole couplings lay typically 10% from the measured ones, but small ones can be far off, and in four salts with nearly degenerate d orbitals Fe's Mössbauer splittings were mostly 1.6 to 3 times too large."}, "notes": ["The gradients are for atoms at rest. Vzz is the tensor's principal value of largest size. A coupling is the size of eQVzz/h, for the isotope's tabulated quadrupole moment Q (Stone, IAEA, INDC(NDS)-0833, 2021).", "The gradients are those of the magnetic state, whose order, uneven filling of the orbitals or slight distortion can give a site a gradient or an asymmetry that the structure's symmetry forbids. Where it makes a site's atoms differ, the largest is given. An NQR line leaves out the hyperfine field of that order, which would split it."], "caution": "Some of these results are doubtful; see the notes after them.", "structure": {"cell": {"a": 8.729, "c": 3.855}, "sites": [["Ca", "2a", 0, 0, 0], ["La", "4h", 0.1629, 0.6629, 0.5], ["Zn", "4g", 0.3707, 0.8707, 0]], "relaxed_in": "r²SCAN", "starting_structure": "a calculated one from the Alexandria database"}, "values": {"sites": {"Ca": {"Vzz_1e21_V_per_m2": 2.28, "asymmetry": 0.0, "isotope": "43Ca", "quadrupole_coupling_size_MHz": 2.25, "highest_NQR_line_MHz": 0.481}, "La": {"Vzz_1e21_V_per_m2": -6.21, "asymmetry": 0.84, "Vzz_axis": "at right angles to c", "isotope": "139La", "quadrupole_coupling_size_MHz": 30.9, "highest_NQR_line_MHz": 6.13}, "Zn": {"Vzz_1e21_V_per_m2": 4.26, "asymmetry": 0.6, "isotope": "67Zn", "quadrupole_coupling_size_MHz": 12.6, "highest_NQR_line_MHz": 3.55}}}, "ground_state": {"method": "r²SCAN", "program": "dft", "energy_above_hull_meV_per_atom": 46, "magnetic_order": "ferromagnetic", "kind_of_order_is_decided_in_this_method": false}, "notes_on_the_results": {"notes": ["At Ca and Zn, a coarser mesh of k-points may change the gradient by up to a quarter, or by 0.04 × 10²¹ V/m² where it is small.", "Where the asymmetry is near 1, Vzz's sign and axis say little.", "The remaining notes are on the crystal's structure and ground state.", "The magnetic order is undecided, since the lowest states are too close to rank with confidence. DFT often gives a metal weak moments that the real one lacks, so this one's may not be real."]}, "run_times": {"this_property": ["r²SCAN single point with electric field gradients, 2 runs (10 atoms, spin-polarised): 52 s (648 k-points) and 3.0 min (1,372 k-points) on 16 vCPUs (AMD EPYC)."]}}